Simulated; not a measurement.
{"formula": "Sr3EuN2I2", "space_group": "P3m1", "property": "electric field gradients and quadrupole couplings", "method": {"name": "r²SCAN+rVV10", "program": "dft", "known_error": "In our tests on 74 crystals, none a known magnet or with a U, 83 quadrupole couplings lay typically 10% from the measured ones, but small ones can be far off, and in four salts with nearly degenerate d orbitals Fe's Mössbauer splittings were mostly 1.6 to 3 times too large."}, "notes": ["The gradients are for atoms at rest. Vzz is the tensor's principal value of largest size. A coupling is the size of eQVzz/h, for the isotope's tabulated quadrupole moment Q (Stone, IAEA, INDC(NDS)-0833, 2021). A site's number counts its element's sites in the structure's order.", "Spin–orbit coupling is left out, which can move the gradients at and beside Eu and I. In our tests it moved some heavy elements' by next to nothing, and Bi's in Bi₂Se₃ by over half.", "We haven't compared a gradient at Eu with measurement, so the known error doesn't cover it.", "The gradients are those of the magnetic state, whose order, uneven filling of the orbitals or slight distortion can give a site a gradient or an asymmetry that the structure's symmetry forbids. Where it makes a site's atoms differ, the largest is given. An NQR line leaves out the hyperfine field of that order, which would split it.", "The remaining notes are on the crystal's structure and ground state.", "r²SCAN can make the volume of a compound of divalent Eu 5% too small.", "r²SCAN puts europium's filled 4f states too high, so the real gap may be much wider than r²SCAN's.", "The ground state's two gaps alone don't show whether spin–orbit coupling has inverted the bands.", "With spin–orbit coupling a gap in r²SCAN+rVV10 is usually too narrow, unless the bands are inverted, so it needn't be nearer the real one than the gap without.", "r²SCAN+rVV10 can choose the wrong magnetic order, or give one to a crystal that really has none."], "caution": "The crystal's structure or ground state is in some doubt; see the notes after the results.", "structure": {"cell": {"a": 3.959, "c": 15.343}, "sites": [["Sr", "1a", 0, 0, 0], ["Sr", "1a", 0, 0, 0.3322], ["Sr", "1b", "1/3", "2/3", 0.504], ["Eu", "1b", "1/3", "2/3", 0.8307], ["N", "1c", "2/3", "1/3", 0.4171], ["N", "1c", "2/3", "1/3", 0.9115], ["I", "1a", 0, 0, 0.6697], ["I", "1b", "1/3", "2/3", 0.1645]], "relaxed_in": "r²SCAN+rVV10", "starting_structure": "a calculated one from the Open Quantum Materials Database"}, "values": {"sites": {"Sr1": {"Vzz_1e21_V_per_m2": 2.43, "asymmetry": 0.0, "isotope": "87Sr", "quadrupole_coupling_size_MHz": 17.9, "highest_NQR_line_MHz": 2.98}, "Sr2": {"Vzz_1e21_V_per_m2": 3.75, "asymmetry": 0.0, "isotope": "87Sr", "quadrupole_coupling_size_MHz": 27.6, "highest_NQR_line_MHz": 4.61}, "Sr3": {"Vzz_1e21_V_per_m2": 2.93, "asymmetry": 0.0, "isotope": "87Sr", "quadrupole_coupling_size_MHz": 21.6, "highest_NQR_line_MHz": 3.6}, "Eu": {"Vzz_1e21_V_per_m2": 8.67, "asymmetry": 0.0, "isotope": "151Eu", "quadrupole_coupling_size_MHz": 189, "highest_NQR_line_MHz": 56.8}, "N1": {"Vzz_1e21_V_per_m2": 1.13, "asymmetry": 0.0, "isotope": "14N", "quadrupole_coupling_size_MHz": 0.558, "highest_NQR_line_MHz": 0.419}, "N2": {"Vzz_1e21_V_per_m2": 0.89, "asymmetry": 0.0, "isotope": "14N", "quadrupole_coupling_size_MHz": 0.441, "highest_NQR_line_MHz": 0.331}, "I1": {"Vzz_1e21_V_per_m2": 17.7, "asymmetry": 0.0, "Vzz_axis": "along c", "isotope": "127I", "quadrupole_coupling_size_MHz": 294, "highest_NQR_line_MHz": 88.1}, "I2": {"Vzz_1e21_V_per_m2": 18.9, "asymmetry": 0.0, "Vzz_axis": "along c", "isotope": "127I", "quadrupole_coupling_size_MHz": 315, "highest_NQR_line_MHz": 94.5}}}, "ground_state": {"method": "r²SCAN+rVV10", "program": "dft", "energy_above_hull_meV_per_atom": 12, "magnetic_order": "ferromagnetic", "kind_of_order_is_decided_in_this_method": false}, "notes_on_the_results": {"notes": ["By Löwdin's projections, I1's p orbital along the axis of Vzz holds 1.67 electrons, and the two across it 1.78 each on average; I2's p orbital along the axis of Vzz holds 1.69 electrons, and the two across it 1.79 each on average. These counts move charge from anions to cations, so they compare only between sites with like neighbours, and to about 0.03 electron. In our tests an imbalance of under 0.2 electron followed the gradient poorly.", "The remaining notes are on the crystal's structure and ground state.", "The magnetic order is undecided, since the lowest states are too close to rank with confidence."]}, "run_times": {"this_property": ["r²SCAN+rVV10 single point with electric field gradients (8 atoms, 288 k-points, spin-polarised): 39 s on 16 vCPUs (Intel Xeon).", "r²SCAN+rVV10 single point (8 atoms, 288 k-points, spin-polarised): 42 s on 16 vCPUs (Intel Xeon).", "Together these used 22 vCPU-minutes."]}}